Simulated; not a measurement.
{"formula": "NbFeGe", "space_group": "P-62m", "property": "Bader charges", "method": {"name": "r²SCAN, with Bader's analysis of the density", "program": "our DFT code", "known_error": "In our tests on over 100 crystals, our DFT code's and VASP's mean charges of an element differed by 0.01 e in the median, and by about 0.3 e at most, in perchlorates, where our DFT code's match a calculation with all the electrons."}, "notes": ["Sites are numbered by element in the order of the structure's list, and are given only where an element's atoms differ by 0.05 e or more.", "A Bader charge is not an oxidation state: in a salt it's usually smaller, and in an alloy it also counts how the atoms share the space.", "Our own script averages the atoms' charges, and gives any maximum of the density on a bond between two like atoms of a non-metal or metalloid to those atoms.", "Electrons between the atoms, as in an electride, count as an atom's unless the density has a maximum there.", "The remaining notes are on the crystal's structure and ground state.", "r²SCAN puts the magnetic metals Cr, Fe and Co too low in energy beside many of their compounds, so one that has been made can seem unstable, most of all where that element is among its competing phases.", "r²SCAN can give a metal moments that are too large, or that the real one lacks, and can choose the wrong order."], "caution": "The crystal's structure or ground state is in some doubt; see the notes after the results.", "values": {"mean_charges_e": {"Nb": 1.05, "Fe": 0.0, "Ge": -1.04}, "charges_of_unlike_sites_e": {"Ge1": -0.86, "Ge2": -1.14}, "mean_basin_volumes_Å3": {"Nb": 14.5, "Fe": 12.6, "Ge": 16.9}}, "structure": {"cell": {"a": 6.546, "c": 3.553}, "sites": [["Nb", "3f", 0.4092, 0, 0], ["Fe", "3g", 0.7466, 0, 0.5], ["Ge", "1a", 0, 0, 0], ["Ge", "2d", "1/3", "2/3", 0.5]], "relaxed_in": "r²SCAN", "starting_structure": "a calculated one from the Alexandria database"}, "ground_state": {"method": "r²SCAN", "program": "our DFT code", "energy_above_hull_meV_per_atom": 19, "magnetic_order": "antiferromagnetic"}, "notes_on_the_results": {"notes": ["The remaining notes are on the crystal's structure and ground state.", "The crystal lies 19 meV per atom above another structure of this formula, one from our own calculations in space group P4/nmm.", "A non-collinear magnetic order, of which none was calculated, is likely to be lower.", "In its magnetic order, a distortion strains the crystal by up to 0.3% and shifts atoms by up to 0.03 Å, which is averaged out in the structure that is given."]}, "run_times": {"this_property": ["Our DFT code, r²SCAN single point with Bader charges (18 atoms, 360 k-points, spin-polarised): 2.2 min on 16 vCPUs (Intel Xeon)."]}}